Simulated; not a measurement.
{"formula": "Ba6CuIn2N", "space_group": "C2/m", "property": "orbital make-up of the electronic states", "method": {"name": "r²SCAN, with Löwdin's projections of the states", "program": "our DFT code", "known_error": "In our tests on 61 crystals, our DFT code and VASP agreed within 0.05 eV on a centre and 1 point on a share nine times in ten, but another choice of orbitals often changes a share by 10 to 60% of itself, and typically moves a centre by 0.1 eV, or by 0.3 for an early metal's d and 0.7 for a metal's p."}, "notes": ["Our DFT code projects the states on free atoms' orbitals, made orthogonal by Löwdin's method, and our own script averages over energy, so counts and shares are approximate.", "A shell's centre is the mean energy of the middle 80% of its filled states, over all its element's atoms, and its marks are the means around their 10% and 90% points. Its count includes its share of the bonds, so a formally empty shell has one too.", "What a shell has below the lowest energy that is counted, as in the 2s bands of N, O and F, is left out, so its count can be short.", "Energies are from the Fermi level, and states are counted down to −12 eV, or −17 for Ba 5p and In 5s. A shell may have gaps between its marks, so its centre is a mean and needn't be a level. Weight in a distant band can pull a mark far out, and the centre too.", "Densities of states are of both spins, and are converged to about 5%, except beside narrow peaks and in dips. Those at the Fermi level are averaged over about 0.1 eV, so beside a steep edge they take in its tail.", "The rest of the states lies in shells that aren't named, such as most elements' outer s, or in no orbital, as between the atoms. Most metals' empty p shells aren't projected on, so their neighbours' counts and shares take in part of that weight.", "The empty d shell of Ba is projected on for the shares, and not for the counts.", "The d shell of Ba is wide enough to take in part of the neighbours' states, so its weight at the Fermi level can be too high.", "These states are calculated without spin–orbit coupling, which would split Ba 5p and In 5p."], "caution": "The crystal's structure or ground state is in some doubt; see the notes after the results.", "structure": {"cell": {"a": 14.14, "b": 8.166, "c": 8.292, "beta": 125.25}, "sites": [["Ba", "4i", 0.2699, 0, 0.1898], ["Ba", "8j", 0.0431, 0.2661, 0.3146], ["Cu", "2a", 0, 0, 0], ["In", "4i", 0.2463, 0, 0.7387], ["N", "2d", 0, 0.5, 0.5]], "relaxed_in": "r²SCAN", "starting_structure": "a calculated one from the Alexandria database"}, "values": {"filled_shells": {"Ba 5p": {"electrons_per_atom": 6.0, "centre_eV": -14.08, "lower_mark_eV": -14.6, "upper_mark_eV": -13.7}, "Cu 3d": {"electrons_per_atom": 9.9, "centre_eV": -3.15, "lower_mark_eV": -3.2, "upper_mark_eV": -3.1}, "In 5s": {"electrons_per_atom": 1.7, "centre_eV": -4.71, "lower_mark_eV": -5.1, "upper_mark_eV": -4.1}, "In 5p": {"electrons_per_atom": 3.1, "centre_eV": -0.57, "lower_mark_eV": -1.1, "upper_mark_eV": -0.1}, "N 2p": {"electrons_per_atom": 4.7, "centre_eV": -1.96, "lower_mark_eV": -2.5, "upper_mark_eV": -1.4}}, "states_at_the_fermi_level_per_eV_per_atom": 0.58, "mean_states_per_eV_per_atom_in_ranges_from_the_fermi_level": {"−1.5 to 0 eV": 0.67, "−0.3 to 0 eV": 0.83, "0 to 0.3 eV": 0.55, "0 to 1.5 eV": 0.79}, "shares_at_the_fermi_level_percent": {"In 5p": 46, "Ba 5d": 44, "N 2p": 1, "In 5s": 1, "the rest": 8}, "states_at_the_fermi_level_per_eV_per_atom_of_its_element": {"Ba 5d": 0.43, "Cu 3d": 0.024, "In 5s": 0.018, "In 5p": 1.32, "N 2p": 0.071}}, "ground_state": {"method": "r²SCAN", "program": "our DFT code", "energy_above_hull_meV_per_atom": 74, "magnetic_order": "ferromagnetic", "kind_of_order_is_decided_in_this_method": false}, "notes_on_the_results": {"notes": ["Within 1.5 eV of the Fermi level the density of states, per eV and atom and averaged over about 0.1 eV, is highest (1.31) at +1.00 eV. Within 1.5 eV of the Fermi level it is lowest (0.23) at +0.45 eV.", "The remaining notes are on the crystal's structure and ground state.", "The crystal's relaxation began in space group P-1 with 10 atoms in the primitive cell, and ended within 0.03 Å of the higher symmetry of space group C2/m.", "The magnetic order is undecided, since the lowest states are too close to rank with confidence. DFT often gives a metal weak moments that the real one lacks, so this one's may not be real."]}, "run_times": {"this_property": ["Our DFT code, r²SCAN single point with density of states, 2 runs (10 atoms, 6×6×6 k-mesh, 1,100-point k-mesh for the density of states, spin-polarised): 13 to 16 min each on 16 vCPUs (AMD EPYC).", "Of these, the runs added for the analysis of the shells (methods run: r²SCAN) used 4.3 vCPU-hours.", "Of these, the runs added for the analysis of the Fermi level (methods run: r²SCAN) used 3.5 vCPU-hours.", "A calculation may also rest on runs that weren't added for it."]}}